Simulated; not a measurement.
{"formula": "YH2Br", "space_group": "R-3m", "property": "refractive index and optical absorption", "method": {"name": "r²SCAN+rVV10 by independent particles, moved to HSE06's gap, without excitons, local fields, phonons or spin–orbit coupling", "program": "dft", "known_error": "In our tests on 54 crystals with direct gaps over 1.2 eV, it missed the refractive index measured below the gap by 3% on average, while Abbe numbers were about a quarter too high, and absorption near the edge was often only half the measured."}, "notes": ["Local fields would lower the index and the absorption most for light polarised perpendicular to its layers. In our tests on four layered semiconductors, that index less the one within the layers was 0.2 to 0.6 too high, so a large birefringence may be half the real one, and a small one many times too small or of the wrong sign.", "The onsets share the error of HSE06's gap. In our tests on 150 semiconductors to which it gave 1 to 4 eV, HSE06 missed the measured gap by 0.3 eV on average, and was up to about 1 eV too narrow in ionic ones.", "The remaining notes are on the crystal's structure and ground state.", "The gap in r²SCAN+rVV10 is typically 20 to 30% too narrow, by our tests."], "values": {"refractive_index_at_long_wavelengths": 2.24, "electronic_permittivity": 5.02, "refractive_index_at_589_nm": 2.39, "refractive_index_at_589_nm_by_polarisation": {"across c": 2.47, "along c": 2.23}, "birefringence_at_long_wavelengths": 0.145, "birefringence_at_589_nm": 0.243, "abbe_number": null, "onset_of_direct_absorption_at_1_per_μm_eV": 2.7, "onset_above_band_gap_eV": 0.3, "onset_of_direct_absorption_at_10_per_μm_eV": 2.74, "direct_absorption_at_589_nm_per_μm": 0, "efficiency_of_an_ideal_solar_cell_0.5_μm_thick_by_direct_absorption_percent": 7.6}, "structure": {"cell": {"a": 3.743, "c": 30.84}, "sites": [["Y", "6c", 0, 0, 0.1148], ["H", "6c", 0, 0, 0.1867], ["H", "6c", 0, 0, 0.4544], ["Br", "6c", 0, 0, 0.2814]], "relaxed_in": "r²SCAN+rVV10", "starting_structure": "a calculated one, made by putting other elements into a structure from the Materials Project or the Crystallography Open Database and relaxing it with the learned potential PET-OMat"}, "ground_state": {"method": "r²SCAN+rVV10", "program": "dft", "energy_above_hull_meV_per_atom": 0, "magnetic_order": "none"}, "notes_on_the_results": {"notes": ["Every transition is moved up by 0.47 eV, which makes the least direct gap 2.70 eV, as in HSE06. The band gap in HSE06 is 2.40 eV, and without phonons nothing is absorbed between the two.", "The transition across r²SCAN+rVV10's least direct gap, at Γ, is allowed: its Kane energy 2|p|²/m is 10.30 eV, as a mean over polarisations (15 across c and 0.00 along c). That is summed over the 2 transitions within about 0.03 eV of the lowest.", "Some polarisation reaches 1 per μm at 2.70 eV, and at 2.89 eV all of them do, a spread of 0.19 eV. By axis, it is first reached at 2.70 eV across c and 2.89 eV along c.", "Up to 10 eV, the mean ε₂, smoothed by 0.1 eV, has peaks of 1.9 at 2.9 eV, 5.6 at 5.6 eV and 7.5 at 7.1 eV.", "The mean index rises by 0.2141 from 656 to 486 nm, for an Abbe number of 6.5, which doesn't count, since the crystal absorbs at or near those wavelengths.", "Sunlight (AM1.5G) offers 7.5 mA/cm² above the band gap of 2.40 eV, of which a film 500 nm thick on a mirror, with no reflection at its front, absorbs 4.0 by direct transitions. With only the radiative loss of a perfect absorber with that gap, a film's efficiency would be 7.6%. With so indirect a gap a real film also absorbs with a phonon's help, as silicon does, and could be far more efficient."]}, "run_times": {"this_property": ["HSE06 single point with band energies (8 atoms, 100 k-points, bands at 2 k-points): 18 s on 16 vCPUs (Intel Xeon).", "r²SCAN+rVV10 single point with independent-particle optics (8 atoms, 169 k-points, 57 bands, k·p interpolation between the k-points): 26 s on 4 vCPUs (Intel Xeon).", "r²SCAN+rVV10 single point with independent-particle optics (8 atoms, 169 k-points, 1 k-point for the optics, 23 empty bands): 13 s on 4 vCPUs (Intel Xeon).", "Together these used 7.4 vCPU-minutes."]}}